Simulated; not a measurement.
{"step": "Al(N(CH3)2)2F* → Al(N(CH3)2)2* + F*", "face": "D0₂₃-ZrAl₃(110)", "about": "Part of a network of reactions for the thermal atomic layer deposition of ZrAl3 on itself. The slab was cut from the crystal at rev-vdW-DF2's lattice (a = 4.007, c = 17.296 Å), and is 8.6 Å thick, with its lowest 57% of atoms held and Al outermost. In rev-vdW-DF2 it had the lowest surface energy of 26 endings of 5 low-index faces that aren't polar, each in its smallest cell, at chemical potentials midway between those of the film's equilibria with its two neighbouring solids. In rev-vdW-DF2's tests of this slab with Cl, CO and an adatom, a finer k-mesh than the energies' moved an energy of adsorption by up to 0.03 eV (1.9%), a wider cell (where the site was the same) by 0.01 eV (0.7%), and more held layers by 0.05 eV (3.6%), where the percentages are of those energies' mean size. The film is taken to be this form of the crystal, though it may grow in another, or be amorphous.", "method": "Plane-wave PAW DFT in our DFT code. rev-vdW-DF2 made the structures and vibrations, from starts that learned potentials proposed, and r²SCAN+rVV10, optB88-vdW and RPBE are single points on those structures. optB88-vdW is close kin to rev-vdW-DF2, so their agreement shows little, and RPBE has no dispersion, so it binds large fragments too weakly. A star marks what is adsorbed. Each fragment is alone in its cell on a clean face, where a film that grows is crowded and rough. Energies are electronic, with no zero-point energy unless they say so. The slab is Al66Zr18, with its lowest 48 atoms held, in a cell of 1.47 nm² by 25 Å, with a dipole correction. Its k-mesh is 2×2 shifted for structures and 3×3 shifted for energies, which are extrapolated from a Gaussian smearing of 0.2 eV. Each energy had a search for lower electronic states. rev-vdW-DF2's also tested for a magnet, and the other methods have spin only where it found one. Wavenumbers are with the slab held still, so by the reduced mass the stretch of a bond to one of its atoms is too low, by up to about half where that atom is much the lighter. Reactants and products are each at their lowest found, and apart, from runs that aren't among those timed here. Free molecules and solids were relaxed in rev-vdW-DF2 too, in cells and meshes of their own, and each method has one cutoff for them and the slab. Atoms count as bonded within 1.22 times the sum of their covalent radii plus 0.1 Å, and hollows of different stacking aren't told apart.", "search": "The learned potential PET-MAD began 18 scans and 40 guesses with the bonds half made, and refined the lowest, which it also tried at 24 other places. Another learned potential climbed from 32 copies of the lowest tops. DFT tried 2 of the lowest paths, and a lower one may exist. Moves between sites and conformers are taken to be faster than the step. One calculator jumped between all these structures, which is the likely cause of any warning on its trajectory's energy.", "known_errors": ["Against 15 barriers of small molecules on Ru, Rh, Ir and NiAl, derived from measurements (three are those of functionals that match molecular beams, one of them RPBE), the mean absolute error was 0.41 eV (46% of the mean size) in rev-vdW-DF2, 0.50 (55%) in r²SCAN+rVV10, 0.35 (39%) in optB88-vdW and 0.16 (18%) in RPBE. On average rev-vdW-DF2 put the 7 from the gas 0.56 eV (77%) too low, the 5 splittings on the surface 0.29 eV (31%) too low and the 3 recombinations 0.28 eV (22%) too high. In rev-vdW-DF2, 29 differences between them of over 0.2 eV (0.87 on average) were 58% off, and 86% had the right sign. So rev-vdW-DF2 missed our pass mark (0.2 eV and 25%, with differences under 50% off and 85% right in sign). RPBE met it. Trends between faces are barely tested. No measured case had a halogen, a precursor or a large ligand, or was on Mo or a silicide.", "In all 26 whole reactions that were checked against tabulated enthalpies (of metal halides, carbonyls and RuO₄), all four methods put the way from the gaseous precursor to the film too far uphill, by a mean 1.6 to 1.9 eV a molecule (47% to 57% of the mean size). Their spread doesn't show this error, and how it's shared among the steps is unknown.", "A random 162 steps were searched again on PET-MAD alone, about three times as hard and from another seed. In rev-vdW-DF2 its top was over 0.1 eV lower (about 14% of a typical barrier) in 24, and that much higher in 11. Only 10 of the lower ones were converged saddles that lead to the products, and those were at most 0.5 eV lower.", "As a test of the program alone, VASP made r²SCAN+rVV10 single points on the same structures for 1099 steps of smaller fragments without spin. Its barriers differed from our DFT code's by a mean 0.004 eV (0.6% of their mean size), and by at most 0.03."], "outcome": "The top is a saddle that was converged on DFT's forces, with a negative curvature along its mode. DFT relaxations from its two sides gave the structures before and after it. Those could stop at 0.05 eV/Å, so either may be a shelf and no true minimum.", "top_above_the_reactants_eV": {"rev-vdW-DF2": 0.56, "r²SCAN+rVV10": 0.67, "optB88-vdW": 0.58, "RPBE": 0.49, "range": "0.18 eV, 31% of their mean size (0.11 eV without RPBE)"}, "top_above_the_free_molecule_eV": {"rev-vdW-DF2": -2.54, "r²SCAN+rVV10": -2.67, "optB88-vdW": -2.53, "RPBE": -1.22, "range": "1.45 eV, 65% of their mean size (0.14 eV without RPBE)", "signs": "agree"}, "reaction_energy_eV": {"rev-vdW-DF2": 0.32, "r²SCAN+rVV10": 0.39, "optB88-vdW": 0.38, "RPBE": 0.23, "range": "0.16 eV, 48% of their mean size (0.07 eV without RPBE)", "signs": "agree"}, "rates": {"about": "By transition-state theory, at kT/h over the highest in free energy of the top and the two sides, with no tunnelling, diffusion or count of equivalent paths. Where two fragments meet, a constant is per site, and is to be multiplied by both coverages. The adsorbate's atoms vibrate harmonically on a rigid slab, with imaginary modes and those under 50 cm⁻¹ raised to that, which understates the entropy of what is loosely bound.", "°C": [200, 300, 400], "forward": {"rev-vdW-DF2_zero_point_change_to_the_top_eV": -0.02, "rev-vdW-DF2_prefactor_over_the_top_at_300_°C_per_s": "1.1e+13", "log10_rate_constant_per_s": {"rev-vdW-DF2": [7.3, 8.3, 9.1], "r²SCAN+rVV10": [6.1, 7.4, 8.2], "optB88-vdW": [7.1, 8.2, 8.9], "RPBE": [8.1, 9.0, 9.6], "range": [2.0, 1.6, 1.4], "range_without_RPBE": [1.2, 0.9, 0.9]}}, "backward": {"rev-vdW-DF2_zero_point_change_to_the_top_eV": 0.01, "rev-vdW-DF2_prefactor_over_the_top_at_300_°C_per_s": "3.1e+12", "log10_rate_constant_per_s": {"rev-vdW-DF2": [9.9, 10.3, 10.7], "r²SCAN+rVV10": [9.5, 10.0, 10.4], "optB88-vdW": [10.3, 10.7, 10.9], "RPBE": [9.7, 10.2, 10.5], "range": [0.8, 0.7, 0.5], "range_without_RPBE": [0.8, 0.7, 0.5]}}, "from_the_gas": {"about": "Of an ideal gas that is trapped at every collision, and then either leaves or takes this step, on 15 sites a nm².", "collisions_per_site_and_s_at_10_Pa": [7000.0, 6300.0, 5800.0], "log10_chance_per_collision": {"rev-vdW-DF2": [0.0, 0.0, 0.0], "r²SCAN+rVV10": [0.0, 0.0, 0.0], "optB88-vdW": [0.0, 0.0, 0.0], "RPBE": [0.0, 0.0, 0.0], "range": [0.0, 0.0, 0.0], "range_without_RPBE": [0.0, 0.0, 0.0]}}}, "in_rev-vdW-DF2": {"apart": {"Al(N(CH3)2)2F*": "Al to 3 Al and 1 Zr; N to 1 Al (×2); F to 1 Al", "Al(N(CH3)2)2*": "Al to 4 Al and 1 Zr; N to 1 Al (×2)", "F*": "F to 2 Al"}, "along_the_path": {"before": {"eV_against_the_top_on_the_structures_mesh": -0.49, "parting_Al1–F20_Å": 1.85, "bonded": "Al to 3 Al and 1 Zr; N to 1 Al (×2); F to 1 Al"}, "top": {"eV_against_the_top_on_the_structures_mesh": 0.0, "parting_Al1–F20_Å": 3.25, "bonded": "Al to 4 Al and 1 Zr; N to 1 Al (×2); F to 1 Al"}, "after": {"eV_against_the_top_on_the_structures_mesh": -0.2, "parting_Al1–F20_Å": 3.75, "bonded": "Al to 4 Al and 1 Zr; N to 1 Al (×2); F to 2 Al"}}, "at_the_top": {"bonds_to_the_slab_Å": {"Al1–Zr(s)": [2.68], "Al1–Al(s)": [2.79, 2.8, 2.85, 2.97], "N6–Al(s)": [2.15], "N15–Al(s)": [2.11], "F20–Al(s)": [1.76]}, "own_bonds_Å": {"Al1–N6": 1.95, "C2–N6": 1.48, "N6–C7": 1.48, "Al1–N15": 1.95, "C11–N15": 1.48, "N15–C16": 1.48}, "bader_charge_e": -1.61, "bader_charges_e": {"Al1": 1.07, "C2": 0.29, "N6": -1.49, "C7": 0.29, "C11": 0.29, "N15": -1.5, "C16": 0.29, "F20": -0.93}, "work_function_eV": {"clean": 4.21, "with_it": 3.53}, "d_band_centre_of_the_bonded_atoms_when_clean_eV": 1.24, "largest_move_of_a_slab_atom_Å": 0.23, "wavenumbers_cm-1": "68i 85 88 101 117 128 132 157 180 193 194 233 236 246 251 266 281 330 365 401 419 467 499 540 881 884 1017 1020 1075 1075 1090 1093 1135 1136 1205 1208 1385 1387 1411 1415 1417 1418 1433 1436 1439 1442 1453 1458 2883 2891 2896 2898 2936 2945 2948 2952 2967 2980 3024 3032", "structure_Å": "Al1 0.00 0.00 1.13; C2 2.16 1.22 2.63; H3 1.60 1.50 3.54; H4 3.23 1.17 2.88; H5 2.02 2.01 1.87; N6 1.69 -0.08 2.10; C7 1.88 -1.11 3.14; H8 2.96 -1.21 3.39; H9 1.51 -2.09 2.80; H10 1.35 -0.84 4.07; C11 -2.30 -1.12 2.59; H12 -2.05 -2.02 2.02; H13 -1.84 -1.20 3.59; H14 -3.39 -1.06 2.71; N15 -1.79 0.09 1.89; C16 -2.14 1.29 2.69; H17 -3.23 1.38 2.80; H18 -1.69 1.22 3.70; H19 -1.76 2.20 2.20; F20 0.00 -3.22 1.58; Zr(s) 0.14 -0.24 -1.54; Al(s) 2.56 -0.63 0.21; Al(s) 0.65 -2.68 0.04; Al(s) -2.51 0.26 -0.09; Al(s) -0.42 2.40 -0.35"}}, "notes": ["No barrier was sought between the gas and its adsorbed state."], "run_times": ["a search for a fragment's poses with the learned potential PET-MAD (104 atoms): 1,043 s on 16 vCPUs (Intel Xeon).", "a search for a step's saddles with the learned potential PET-MAD (104 atoms): 735 s on 16 vCPUs (AMD EPYC).", "rev-vdW-DF2 search for a saddle and its ends in our DFT code, with the learned potential PET-MAD choosing the steps (104 atoms): 983 s on 16 vCPUs (Intel Xeon).", "rev-vdW-DF2 relaxation of a slab in our DFT code (84 atoms): 34 s on 16 vCPUs (Intel Xeon).", "rev-vdW-DF2 single point on a slab in our DFT code, with a search for lower electronic states, 3 runs (84 to 104 atoms): 63 to 272 s each on 16 vCPUs (AMD EPYC, Intel Xeon).", "r²SCAN+rVV10 single point on a slab in our DFT code, with a search for lower electronic states, 2 runs (84 to 104 atoms): 99 to 188 s each on 16 vCPUs (AMD EPYC, Intel Xeon).", "optB88-vdW single point on a slab in our DFT code, with a search for lower electronic states, 2 runs (84 to 104 atoms): 56 to 58 s each on 16 vCPUs (AMD EPYC).", "RPBE single point on a slab in our DFT code, with a search for lower electronic states, 2 runs (84 to 104 atoms): 31 to 34 s each on 16 vCPUs (AMD EPYC).", "searches for saddles and their ends with a learned potential, and not DFT (104 atoms): 22 s on one shared H100.", "rev-vdW-DF2 force constants of an adsorbate by finite differences in our DFT code, 4 runs (104 atoms): 390 to 699 s each on 16 vCPUs (AMD EPYC, Intel Xeon)."]}